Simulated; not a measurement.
{"material": "amorphous Zr₀.₉Zn₀.₁O₁.₃₈N₀.₃₅ on Si", "family": "amorphous insulators on silicon, germanium and other cubic channels", "design": {"channel": "Si", "host": "Zr", "guest": "Zn", "share": 0.1, "nitrogen": 0.2}, "what": "one periodic stack of amorphous Zr₀.₉Zn₀.₁O₁.₃₈N₀.₃₅ and Si(001), with two interfaces", "formula": "Zn4Zr38N18O69Si88", "method": "A stack is periodic, with two abrupt interfaces on Si(001), and has no native oxide, interlayer, hydrogen or fixed charge. The insulator has just enough extra anions to take the electrons of the faces' cut bonds. The insulator was melted and quenched between the faces by the learned potential PET-MAD, with every mass set to 25 u, under restraints that keep the channel whole, its back bonds free of anions, the anions apart and the film unpolarised. Then r²SCAN relaxed it for up to about eight steps at one k-point, with the channel's inner planes held, and lined up the two sides by the potentials at their atoms. The insulator's edges are medians over 6 cells of the glass alone, which PET-MAD quenched and r²SCAN relaxed. They are from PBE0 with 1/ε∞ of exact exchange, in one snapshot of PET-MAD's zero-point and 300 K vibrations. The channel's edges are HSE06's at r²SCAN's lattice, with the valence edge raised as spin–orbit coupling raises r²SCAN's. The code is our DFT code, but for the channel's lattice and spin–orbit shift and the glass's ε∞, which are VASP's.", "check_against_measurements": {"summary": "This method failed its check, against internal photoemission from one group on 12 channels and photoemission from seven groups on silicon. Between channels, a change in the insulator's conduction edge over the channel's valence edge was 0.68 eV off (root mean square), where 0.5 was allowed and predicting no change gives 0.70. A change of insulator was 0.69 eV off for electrons, against 0.64, and 0.87 for holes, against 0.92. Without silica, both were about twice as far off as predicting no change. Against internal photoemission, the conduction edges of insulators other than silica lay 0.5 eV too low on silicon, on average, and 0.5 eV too high on germanium. Barriers for holes were 0.7 eV too high on average, and Al₂O₃'s and HfO₂'s on silicon 0.9 to 2.3 eV too high. Nine of the alloy channels weren't compared, SiGe among them. The channel's gap, which the barrier for electrons subtracts, is unchecked, as are the density, the permittivity and the bonds.", "properties": {}}, "caveats": ["The potential feels no long-range field, and it sets where the ions near the interface end up, and so the interface's dipole. Melting eight pairs again in r²SCAN moved their mean barriers by up to 0.7 eV, and the standard errors leave that out.", "A stack has a gap if r²SCAN gives it over 0.3 eV at its one k-point. The others are averaged in, and the mean is unsound if they are the majority.", "By our own rule, a cell is partly crystallised if its cations' strongest Bragg peak is over half a perfect crystal's. Glassy ones have 0.15 to 0.4 of it, and some lie between.", "The hybrid's gaps of these glasses can miss those of real films by about 2 eV either way. Silica's is 9.9 eV against a measured 8.9 (Afanas'ev and Stesmans, 2000)."], "why_null": "On silicon, melts by this potential put the conduction edges of Al₂O₃, AlN and ZrO₂ 0.9 to 1.7 eV below those from internal photoemission, so such melts' barriers are left null where the cations are mostly Al or mostly Zr.", "against_photoemission": "This very pair wasn't compared. In the check's ZrO₂ on Si, the insulator's conduction edge over the channel's valence edge is 0.57 eV below the median of 3 series of measurements (whose values span 1.0 eV), and the barrier for holes is 0.30 eV above the median of 3 series of measurements (whose values span 0.6 eV). Nitrogen moves the valence edge, and this design may miss by another amount.", "this_stack": {"electron_barrier_ev": null, "hole_barrier_ev": null, "r2scan_gap_at_one_k_point_ev": 1.2}, "mean_of_all_stacks": {"electron_barrier_ev": null, "hole_barrier_ev": null, "percent_with_a_gap": 100.0}, "partly_crystallised": false, "strongest_bragg_peak_of_the_cations": 0.232, "mean_atom_of_the_channel_faces": {"bonds_to_insulator_anions": 2.0, "bonds_to_insulator_cations": 0.0, "bonds_along_the_face": 0.0, "share_with_under_four_bonds": 0.0}, "largest_force_left_ev_angstrom": 0.101, "quench_ps": 14.1, "structure_from_learned_potential": {"lattice_angstrom": [[10.88, 0.0, 0.0], [0.0, 10.88, 0.0], [0.0, 0.0, 30.711]], "sites_fractional": [["Si", 0.9801, 0.9827, 0.4391], ["Si", 0.2673, 0.275, 0.4534], ["Si", 0.0161, 0.5208, 0.4418], ["Si", 0.229, 0.7293, 0.4412], ["Si", 0.5242, 0.0201, 0.4369], ["Si", 0.7291, 0.2284, 0.4407], ["Si", 0.4782, 0.4846, 0.4445], ["Si", 0.7776, 0.776, 0.4421], ["Si", 0.1252, 0.3708, 0.4026], ["Si", 0.3685, 0.1316, 0.4026], ["Si", 0.1245, 0.8742, 0.3976], ["Si", 0.373, 0.6229, 0.3978], ["Si", 0.6236, 0.3788, 0.4008], ["Si", 0.873, 0.1247, 0.3965], ["Si", 0.6293, 0.8723, 0.3968], ["Si", 0.8756, 0.6278, 0.3981], ["Si", 0.0021, 0.2507, 0.3554], ["Si", 0.2506, 0.0032, 0.3558], ["Si", 0.0006, 0.75, 0.3533], ["Si", 0.2475, 0.4951, 0.3549], ["Si", 0.4973, 0.2519, 0.3559], ["Si", 0.7501, 0.9996, 0.3526], ["Si", 0.4998, 0.7481, 0.3545], ["Si", 0.7487, 0.5014, 0.3554], ["Si", 0.125, 0.125, 0.31], ["Si", 0.375, 0.375, 0.31], ["Si", 0.125, 0.625, 0.31], ["Si", 0.375, 0.875, 0.31], ["Si", 0.625, 0.125, 0.31], ["Si", 0.875, 0.375, 0.31], ["Si", 0.625, 0.625, 0.31], ["Si", 0.875, 0.875, 0.31], ["Si", 0.0, 0.0, 0.2657], ["Si", 0.25, 0.25, 0.2657], ["Si", 0.0, 0.5, 0.2657], ["Si", 0.25, 0.75, 0.2657], ["Si", 0.5, 0.0, 0.2657], ["Si", 0.75, 0.25, 0.2657], ["Si", 0.5, 0.5, 0.2657], ["Si", 0.75, 0.75, 0.2657], ["Si", 0.125, 0.375, 0.2214], ["Si", 0.375, 0.125, 0.2214], ["Si", 0.125, 0.875, 0.2214], ["Si", 0.375, 0.625, 0.2214], ["Si", 0.625, 0.375, 0.2214], ["Si", 0.875, 0.125, 0.2214], ["Si", 0.625, 0.875, 0.2214], ["Si", 0.875, 0.625, 0.2214], ["Si", 0.0, 0.25, 0.1771], ["Si", 0.25, 0.0, 0.1771], ["Si", 0.0, 0.75, 0.1771], ["Si", 0.25, 0.5, 0.1771], ["Si", 0.5, 0.25, 0.1771], ["Si", 0.75, 0.0, 0.1771], ["Si", 0.5, 0.75, 0.1771], ["Si", 0.75, 0.5, 0.1771], ["Si", 0.125, 0.125, 0.1328], ["Si", 0.375, 0.375, 0.1328], ["Si", 0.125, 0.625, 0.1328], ["Si", 0.375, 0.875, 0.1328], ["Si", 0.625, 0.125, 0.1328], ["Si", 0.875, 0.375, 0.1328], ["Si", 0.625, 0.625, 0.1328], ["Si", 0.875, 0.875, 0.1328], ["Si", 0.997, 0.0038, 0.0874], ["Si", 0.2463, 0.2513, 0.0861], ["Si", 0.0018, 0.5004, 0.0888], ["Si", 0.2498, 0.7524, 0.0899], ["Si", 0.4945, 0.0017, 0.0869], ["Si", 0.7435, 0.2561, 0.0886], ["Si", 0.495, 0.5053, 0.0875], ["Si", 0.7442, 0.7565, 0.0876], ["Si", 0.1221, 0.3772, 0.0407], ["Si", 0.3676, 0.1257, 0.0405], ["Si", 0.1287, 0.8773, 0.0458], ["Si", 0.3708, 0.6335, 0.0431], ["Si", 0.6151, 0.3803, 0.0427], ["Si", 0.8683, 0.1318, 0.0444], ["Si", 0.6158, 0.8759, 0.0406], ["Si", 0.8788, 0.6338, 0.0474], ["Si", 0.9653, 0.2786, 0.9988], ["Si", 0.2602, 0.9776, 0.9961], ["Si", 0.0221, 0.7371, 0.0023], ["Si", 0.2255, 0.5308, 0.9998], ["Si", 0.5044, 0.2403, 0.9966], ["Si", 0.7174, 0.0335, 0.002], ["Si", 0.4723, 0.7689, 0.9934], ["Si", 0.7692, 0.4939, 0.0065], ["Zr", 0.6437, 0.9132, 0.6129], ["O", 0.7781, 0.1989, 0.7312], ["Zr", 0.0656, 0.9074, 0.9123], ["O", 0.389, 0.4807, 0.5756], ["Zr", 0.2496, 0.3431, 0.5648], ["N", 0.9758, 0.6226, 0.6228], ["O", 0.0882, 0.8791, 0.65], ["O", 0.939, 0.0316, 0.8879], ["O", 0.7268, 0.1921, 0.8893], ["N", 0.2725, 0.3278, 0.781], ["O", 0.3431, 0.0487, 0.822], ["O", 0.0568, 0.0604, 0.4754], ["Zr", 0.7395, 0.1896, 0.6605], ["O", 0.0396, 0.5657, 0.8181], ["O", 0.4844, 0.7125, 0.5549], ["Zr", 0.9308, 0.2189, 0.8888], ["Zr", 0.0892, 0.776, 0.5971], ["Zn", 0.2108, 0.1253, 0.6966], ["O", 0.7521, 0.9999, 0.5538], ["Zr", 0.4238, 0.8297, 0.8987], ["N", 0.2982, 0.7586, 0.4898], ["O", 0.0865, 0.2645, 0.8608], ["O", 0.2327, 0.807, 0.8941], ["O", 0.2692, 0.9745, 0.5537], ["O", 0.2934, 0.593, 0.7676], ["Zn", 0.4942, 0.1569, 0.6899], ["O", 0.9121, 0.0985, 0.6555], ["Zr", 0.4175, 0.6516, 0.6265], ["O", 0.4974, 0.9748, 0.5791], ["O", 0.0126, 0.7882, 0.861], ["O", 0.6095, 0.5535, 0.6087], ["N", 0.0868, 0.3989, 0.5982], ["Zr", 0.9685, 0.9306, 0.6965], ["Zr", 0.7796, 0.1781, 0.5461], ["O", 0.8402, 0.3586, 0.8482], ["O", 0.4067, 0.4823, 0.6607], ["Zr", 0.9862, 0.5184, 0.5504], ["N", 0.124, 0.2806, 0.6836], ["O", 0.1849, 0.4917, 0.5274], ["N", 0.0134, 0.9258, 0.5623], ["Zr", 0.3563, 0.0844, 0.6039], ["O", 0.7354, 0.5702, 0.9628], ["O", 0.6522, 0.4689, 0.8075], ["O", 0.7494, 0.9793, 0.8252], ["Zr", 0.1422, 0.3938, 0.8205], ["N", 0.3551, 0.055, 0.6696], ["O", 0.5195, 0.9972, 0.8971], ["Zr", 0.7854, 0.6484, 0.6274], ["O", 0.955, 0.1882, 0.5599], ["O", 0.3707, 0.8809, 0.9778], ["N", 0.7511, 0.6925, 0.7843], ["Zr", 0.1074, 0.0679, 0.5379], ["O", 0.9888, 0.2362, 0.9487], ["Zn", 0.7787, 0.7648, 0.7299], ["O", 0.7693, 0.2664, 0.49], ["O", 0.2305, 0.2403, 0.5045], ["Zr", 0.2017, 0.7259, 0.7308], ["O", 0.451, 0.284, 0.8576], ["Zr", 0.6531, 0.6197, 0.5391], ["Zr", 0.8675, 0.8484, 0.5325], ["Zr", 0.3837, 0.8906, 0.7931], ["O", 0.2555, 0.507, 0.862], ["O", 0.8105, 0.79, 0.6693], ["O", 0.8004, 0.4581, 0.7412], ["O", 0.1173, 0.6289, 0.9859], ["Zr", 0.6958, 0.0544, 0.7686], ["O", 0.5655, 0.482, 0.8905], ["O", 0.8631, 0.3863, 0.9906], ["Zr", 0.9744, 0.2499, 0.7253], ["O", 0.3715, 0.3856, 0.4611], ["O", 0.4551, 0.2757, 0.7348], ["N", 0.4605, 0.755, 0.8383], ["O", 0.9942, 0.6982, 0.5401], ["Zr", 0.4519, 0.8852, 0.6933], ["O", 0.9979, 0.359, 0.7764], ["Zr", 0.333, 0.4498, 0.7289], ["O", 0.625, 0.1236, 0.4511], ["Zr", 0.172, 0.6826, 0.8452], ["O", 0.9866, 0.8111, 0.9574], ["O", 0.1746, 0.5476, 0.6989], ["O", 0.1835, 0.0063, 0.9511], ["Zr", 0.391, 0.4277, 0.9069], ["O", 0.5123, 0.5466, 0.4928], ["O", 0.9587, 0.473, 0.4872], ["Zr", 0.6488, 0.3353, 0.8549], ["O", 0.6122, 0.1351, 0.987], ["Zn", 0.4606, 0.1528, 0.9088], ["O", 0.5125, 0.026, 0.7583], ["O", 0.8031, 0.6045, 0.8614], ["Zr", 0.5619, 0.6472, 0.7884], ["N", 0.6154, 0.3265, 0.6759], ["O", 0.3262, 0.7382, 0.676], ["O", 0.051, 0.0731, 0.7292], ["Zr", 0.0496, 0.4755, 0.6584], ["O", 0.2134, 0.7951, 0.7988], ["N", 0.4436, 0.2832, 0.9474], ["Zr", 0.5322, 0.3856, 0.6217], ["O", 0.8081, 0.9455, 0.7361], ["O", 0.2962, 0.8937, 0.7343], ["Zr", 0.7131, 0.9983, 0.8952], ["Zr", 0.4031, 0.8719, 0.5287], ["O", 0.7722, 0.9877, 0.9561], ["O", 0.2631, 0.7029, 0.5843], ["Zr", 0.0344, 0.2212, 0.6241], ["Zr", 0.3312, 0.5993, 0.5263], ["O", 0.4838, 0.9607, 0.4829], ["O", 0.7991, 0.5182, 0.5601], ["N", 0.8783, 0.8828, 0.4637], ["N", 0.1885, 0.1703, 0.5915], ["N", 0.7428, 0.7595, 0.5779], ["Zr", 0.6683, 0.6388, 0.9102], ["O", 0.2922, 0.4952, 0.9543], ["O", 0.6939, 0.2544, 0.5963], ["N", 0.7163, 0.8125, 0.8893], ["O", 0.9044, 0.3466, 0.6658], ["N", 0.5434, 0.7853, 0.6449], ["Zr", 0.8295, 0.7827, 0.8395], ["Zr", 0.6408, 0.3671, 0.7431], ["O", 0.1221, 0.6254, 0.4506], ["O", 0.5126, 0.7868, 0.7488], ["O", 0.5138, 0.5135, 0.7428], ["O", 0.4204, 0.2538, 0.5916], ["N", 0.6254, 0.0392, 0.6645], ["Zr", 0.8547, 0.5026, 0.8025], ["Zr", 0.4096, 0.2054, 0.7964], ["O", 0.6197, 0.2302, 0.7975], ["O", 0.7279, 0.7154, 0.4889], ["O", 0.0264, 0.7817, 0.7304], ["N", 0.5062, 0.7144, 0.9419]]}, "structure_after_r2scan": {"lattice_angstrom": [[10.88, 0.0, 0.0], [0.0, 10.88, 0.0], [0.0, 0.0, 30.711]], "sites_fractional": [["Si", 0.9821, 0.9787, 0.4394], ["Si", 0.2719, 0.2729, 0.4526], ["Si", 0.0186, 0.5183, 0.4414], ["Si", 0.2324, 0.7233, 0.4421], ["Si", 0.5247, 0.0193, 0.4377], ["Si", 0.7312, 0.2232, 0.4417], ["Si", 0.4828, 0.4794, 0.4434], ["Si", 0.7792, 0.7733, 0.4421], ["Si", 0.1271, 0.3682, 0.403], ["Si", 0.3715, 0.1306, 0.4024], ["Si", 0.1283, 0.872, 0.3989], ["Si", 0.3758, 0.6202, 0.398], ["Si", 0.6278, 0.3739, 0.4008], ["Si", 0.8746, 0.1217, 0.3973], ["Si", 0.6291, 0.8711, 0.3979], ["Si", 0.8769, 0.6256, 0.3983], ["Si", 0.0017, 0.2497, 0.3554], ["Si", 0.2509, 0.0024, 0.3558], ["Si", 0.0018, 0.7501, 0.3537], ["Si", 0.2483, 0.4942, 0.3549], ["Si", 0.4983, 0.2512, 0.3554], ["Si", 0.7498, 0.9987, 0.353], ["Si", 0.5002, 0.748, 0.3545], ["Si", 0.7495, 0.5008, 0.3551], ["Si", 0.125, 0.125, 0.31], ["Si", 0.375, 0.375, 0.31], ["Si", 0.125, 0.625, 0.31], ["Si", 0.375, 0.875, 0.31], ["Si", 0.625, 0.125, 0.31], ["Si", 0.875, 0.375, 0.31], ["Si", 0.625, 0.625, 0.31], ["Si", 0.875, 0.875, 0.31], ["Si", 0.0, 0.0, 0.2657], ["Si", 0.25, 0.25, 0.2657], ["Si", 0.0, 0.5, 0.2657], ["Si", 0.25, 0.75, 0.2657], ["Si", 0.5, 0.0, 0.2657], ["Si", 0.75, 0.25, 0.2657], ["Si", 0.5, 0.5, 0.2657], ["Si", 0.75, 0.75, 0.2657], ["Si", 0.125, 0.375, 0.2214], ["Si", 0.375, 0.125, 0.2214], ["Si", 0.125, 0.875, 0.2214], ["Si", 0.375, 0.625, 0.2214], ["Si", 0.625, 0.375, 0.2214], ["Si", 0.875, 0.125, 0.2214], ["Si", 0.625, 0.875, 0.2214], ["Si", 0.875, 0.625, 0.2214], ["Si", 0.0, 0.25, 0.1771], ["Si", 0.25, 0.0, 0.1771], ["Si", 0.0, 0.75, 0.1771], ["Si", 0.25, 0.5, 0.1771], ["Si", 0.5, 0.25, 0.1771], ["Si", 0.75, 0.0, 0.1771], ["Si", 0.5, 0.75, 0.1771], ["Si", 0.75, 0.5, 0.1771], ["Si", 0.125, 0.125, 0.1328], ["Si", 0.375, 0.375, 0.1328], ["Si", 0.125, 0.625, 0.1328], ["Si", 0.375, 0.875, 0.1328], ["Si", 0.625, 0.125, 0.1328], ["Si", 0.875, 0.375, 0.1328], ["Si", 0.625, 0.625, 0.1328], ["Si", 0.875, 0.875, 0.1328], ["Si", 0.9991, 0.0019, 0.0877], ["Si", 0.2475, 0.2496, 0.0866], ["Si", 0.0034, 0.499, 0.0886], ["Si", 0.2517, 0.7507, 0.09], ["Si", 0.496, 0.9992, 0.0873], ["Si", 0.7459, 0.2544, 0.0886], ["Si", 0.4976, 0.503, 0.0878], ["Si", 0.7473, 0.7537, 0.0878], ["Si", 0.1255, 0.3754, 0.0408], ["Si", 0.368, 0.122, 0.0414], ["Si", 0.1293, 0.8742, 0.0458], ["Si", 0.3749, 0.6316, 0.0437], ["Si", 0.6172, 0.3779, 0.0427], ["Si", 0.8729, 0.1306, 0.0446], ["Si", 0.6197, 0.8739, 0.0414], ["Si", 0.8804, 0.6312, 0.0465], ["Si", 0.9697, 0.2769, 0.999], ["Si", 0.2634, 0.9728, 0.9968], ["Si", 0.0279, 0.7312, 0.0023], ["Si", 0.2329, 0.5274, 0.0005], ["Si", 0.507, 0.2336, 0.9984], ["Si", 0.7222, 0.031, 0.0035], ["Si", 0.4767, 0.7675, 0.9947], ["Si", 0.7716, 0.489, 0.0063], ["Zr", 0.6523, 0.9, 0.6135], ["O", 0.7886, 0.1839, 0.7325], ["Zr", 0.0727, 0.9021, 0.9125], ["O", 0.3986, 0.4678, 0.575], ["Zr", 0.26, 0.3301, 0.5641], ["N", 0.9861, 0.6101, 0.6216], ["O", 0.0952, 0.8656, 0.6499], ["O", 0.9477, 0.0284, 0.8888], ["O", 0.7343, 0.183, 0.891], ["N", 0.2739, 0.2849, 0.779], ["O", 0.3586, 0.0195, 0.8252], ["O", 0.0563, 0.0549, 0.4769], ["Zr", 0.7536, 0.1769, 0.6611], ["O", 0.0354, 0.5553, 0.8208], ["O", 0.4923, 0.6994, 0.5541], ["Zr", 0.9414, 0.2162, 0.8887], ["Zr", 0.0998, 0.7661, 0.596], ["Zn", 0.2259, 0.1092, 0.7], ["O", 0.7609, 0.9893, 0.5553], ["Zr", 0.4297, 0.8236, 0.8991], ["N", 0.3031, 0.7476, 0.4912], ["O", 0.092, 0.2653, 0.8588], ["O", 0.2392, 0.7964, 0.8941], ["O", 0.2731, 0.955, 0.5569], ["O", 0.2548, 0.533, 0.7698], ["Zn", 0.5086, 0.1396, 0.6883], ["O", 0.9288, 0.0871, 0.6598], ["Zr", 0.4235, 0.6335, 0.6266], ["O", 0.5061, 0.9643, 0.5792], ["O", 0.0188, 0.782, 0.8611], ["O", 0.6175, 0.5401, 0.6088], ["N", 0.096, 0.384, 0.5977], ["Zr", 0.9824, 0.9153, 0.6982], ["Zr", 0.7882, 0.1673, 0.546], ["O", 0.8434, 0.346, 0.8476], ["O", 0.4184, 0.4623, 0.6607], ["Zr", 0.9965, 0.5083, 0.5495], ["N", 0.1415, 0.2651, 0.6844], ["O", 0.1928, 0.4799, 0.5276], ["N", 0.0187, 0.9162, 0.5633], ["Zr", 0.3648, 0.069, 0.6051], ["O", 0.7348, 0.5625, 0.9622], ["O", 0.6561, 0.4515, 0.8082], ["O", 0.7593, 0.9626, 0.8257], ["Zr", 0.155, 0.3859, 0.8149], ["N", 0.3658, 0.037, 0.6709], ["O", 0.5332, 0.9856, 0.8997], ["Zr", 0.795, 0.6332, 0.6257], ["O", 0.9626, 0.1741, 0.5618], ["O", 0.3748, 0.8777, 0.9791], ["N", 0.7603, 0.6765, 0.7838], ["Zr", 0.1153, 0.0551, 0.538], ["O", 0.9991, 0.2343, 0.9491], ["Zn", 0.7894, 0.7452, 0.7292], ["O", 0.777, 0.2606, 0.4907], ["O", 0.2391, 0.2309, 0.5038], ["Zr", 0.2092, 0.6964, 0.7322], ["O", 0.456, 0.2652, 0.8579], ["Zr", 0.6608, 0.6091, 0.5381], ["Zr", 0.8739, 0.839, 0.5321], ["Zr", 0.3954, 0.8648, 0.7939], ["O", 0.256, 0.4925, 0.8634], ["O", 0.8176, 0.7719, 0.6691], ["O", 0.7962, 0.4473, 0.7409], ["O", 0.1242, 0.6244, 0.9858], ["Zr", 0.707, 0.0363, 0.7691], ["O", 0.5668, 0.4672, 0.8918], ["O", 0.8658, 0.3823, 0.9898], ["Zr", 0.9895, 0.2307, 0.7251], ["O", 0.3731, 0.386, 0.4623], ["O", 0.4638, 0.2503, 0.7353], ["N", 0.4843, 0.739, 0.8411], ["O", 0.0024, 0.6894, 0.5401], ["Zr", 0.4546, 0.8637, 0.6946], ["O", 0.0043, 0.3518, 0.7735], ["Zr", 0.3339, 0.4139, 0.7278], ["O", 0.6261, 0.1204, 0.4543], ["Zr", 0.1697, 0.6636, 0.8492], ["O", 0.9933, 0.8045, 0.9571], ["O", 0.19, 0.5309, 0.6933], ["O", 0.1896, 0.001, 0.9512], ["Zr", 0.3927, 0.4123, 0.9075], ["O", 0.5237, 0.5372, 0.4918], ["O", 0.9628, 0.4676, 0.487], ["Zr", 0.6527, 0.3202, 0.8562], ["O", 0.6162, 0.1309, 0.988], ["Zn", 0.4703, 0.1391, 0.9121], ["O", 0.5246, 0.0001, 0.7593], ["O", 0.7973, 0.5922, 0.8602], ["Zr", 0.5754, 0.6272, 0.7909], ["N", 0.6242, 0.308, 0.6768], ["O", 0.3349, 0.7174, 0.6777], ["O", 0.066, 0.0545, 0.7315], ["Zr", 0.0574, 0.4636, 0.6568], ["O", 0.2373, 0.7524, 0.7999], ["N", 0.444, 0.2718, 0.9489], ["Zr", 0.5429, 0.37, 0.6217], ["O", 0.8218, 0.9263, 0.7373], ["O", 0.3003, 0.8711, 0.7363], ["Zr", 0.7275, 0.9883, 0.897], ["Zr", 0.4105, 0.8607, 0.5291], ["O", 0.7806, 0.9837, 0.9583], ["O", 0.2721, 0.6862, 0.5851], ["Zr", 0.0487, 0.2063, 0.6249], ["Zr", 0.341, 0.5856, 0.5249], ["O", 0.4758, 0.9603, 0.483], ["O", 0.8081, 0.5101, 0.5607], ["N", 0.8804, 0.8785, 0.4639], ["N", 0.1994, 0.1571, 0.5911], ["N", 0.7509, 0.749, 0.5781], ["Zr", 0.6686, 0.6328, 0.91], ["O", 0.3045, 0.491, 0.9558], ["O", 0.7066, 0.2423, 0.5972], ["N", 0.7393, 0.8029, 0.8929], ["O", 0.9183, 0.3301, 0.6669], ["N", 0.5449, 0.7734, 0.6441], ["Zr", 0.8379, 0.7702, 0.84], ["Zr", 0.643, 0.3492, 0.7444], ["O", 0.1228, 0.6232, 0.452], ["O", 0.5131, 0.759, 0.7498], ["O", 0.5032, 0.4902, 0.7476], ["O", 0.4286, 0.2395, 0.5929], ["N", 0.6422, 0.0254, 0.6647], ["Zr", 0.8588, 0.4892, 0.8022], ["Zr", 0.4184, 0.178, 0.7981], ["O", 0.6261, 0.2112, 0.7985], ["O", 0.7322, 0.7104, 0.4893], ["O", 0.0403, 0.7605, 0.7302], ["N", 0.5127, 0.7142, 0.9433]]}, "definitions": "The barrier for holes is the channel's valence edge less the insulator's, and that for electrons is the insulator's conduction edge less the channel's. By our own rule, the glass's valence edge passes over one filled level for every 20 anions, which in oxides usually puts it 0.2 to 0.7 eV under the highest, and with nitrogen can put it further. Its conduction edge passes over up to as many empty levels that are spread over fewer than ten atoms.", "run_times": ["r²SCAN and HSE06 on the channel's crystal in our DFT code (8 atoms): 26 s on 16 vCPUs (Intel Xeon).", "melt, quench and vibrations of the glass with PET-MAD, 6 runs (109 atoms): 1,376 to 2,894 s each on 4 vCPUs (AMD EPYC, Intel Xeon).", "r²SCAN relaxation of the glass in our DFT code, 6 runs (109 atoms): 301 to 935 s each on 16 vCPUs (Intel Xeon).", "levels of the glass in our DFT code, once with HSE06 and twice with dielectric-dependent PBE0, 6 runs (109 atoms): 356 to 609 s each on 16 vCPUs (AMD EPYC, Intel Xeon).", "melt and quench of the insulator on the channel with PET-MAD, 10 runs (217 atoms): 584 to 1,209 s each on 16 vCPUs (AMD EPYC, Intel Xeon).", "r²SCAN relaxation of the stack in our DFT code, 10 runs (217 atoms): 123 to 539 s each on 16 vCPUs (Intel Xeon)."]}